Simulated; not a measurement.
{"formula": "Ti2AlN", "space_group": "P6_3/mmc", "property": "the elastic constants, and the bulk, shear and Young's moduli", "method": {"name": "small strains, starting from the crystal as relaxed in r²SCAN", "program": "our DFT code", "run_in": "r²SCAN", "as_run": ["Our DFT code strained the relaxed crystal, in r²SCAN."], "in_general": "The cell is strained slightly along each independent direction, its atoms are relaxed, and the elastic constants are read from the stresses, in the ground state's own method and magnetic order. The moduli are Hill's means for a dense polycrystal at 0 K. They say how a perfect crystal gives at first, and nothing of when it yields or breaks. Our DFT code, VASP or ABINIT gives the forces and stresses, and our own scripts fit the constants to them. Outside our DFT code they also relax the atoms, and they correct VASP's stress for its cutoff."}, "notes": ["Our DFT code strained the relaxed crystal, in r²SCAN."], "structure": {"cell": {"a": 2.976, "c": 13.622}, "sites": [["Ti", "4f", "1/3", "2/3", 0.5856], ["Al", "2c", "1/3", "2/3", 0.25], ["N", "2a", 0, 0, 0]], "relaxed_in": "r²SCAN", "starting_structure": "a calculated one from the Materials Project"}, "values": {"bulk_modulus_in_GPa": 168, "shear_modulus_in_GPa": 130, "Young's_modulus_in_GPa": 310}, "notes_on_the_results": {"notes": ["Elastic constants in GPa (atoms relaxed under strains of about 2%, x along a and y in the plane of a and b): C₁₁ = 339, C₁₂ = 72.0, C₁₃ = 93.8, C₃₃ = 311, C₄₄ = 138.", "A polycrystal, by Hill's mean: bulk modulus 168 GPa, shear modulus 130 GPa, Young's modulus 310 GPa, Poisson's ratio 0.19."]}, "run_times": {"this_calculation": ["Our DFT code, r²SCAN relaxation in a fixed cell for the elastic constants, 4 runs (8 atoms, 2,645 k-points): from 7 s (2 steps) to 52 s (5 steps) on 16 vCPUs, summing to 2.0 min."]}}